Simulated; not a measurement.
{"material": "A free film of tetragonal (P4₂/nmc) ZrO2 with (101) faces, 6 layers of cations thick, at its crystal's own lattice, with 2 × (H2O taken up) on each face of the cell, doped with 1 × (2 La for Zr and 1 O vacancy) in the cell", "series": ["A free film of tetragonal (P4₂/nmc) ZrO2 with (101) faces, 6 layers of cations thick, at its crystal's own lattice, with both faces ended alike, doped with 1 × (2 La for Zr and 1 O vacancy) in the cell. What changes is the ending.", "A free film of a compound in the phase tetragonal (P4₂/nmc) with (101) faces, 6 layers of cations thick, at its crystal's own lattice, with 2 × (H2O taken up) on each face of the cell, doped with 1 × (2 La for the host's cation and 1 O vacancy) in the cell. What changes is the compound.", "A free film of ZrO2, 6 layers of cations thick, with 4 in each, at its crystal's own lattice, with 2 × (H2O taken up) on each face of the cell, doped with 1 × (2 La for Zr and 1 O vacancy) in the cell. What changes is the phase and its face.", "A free film of tetragonal (P4₂/nmc) ZrO2 with (101) faces, 6 layers of cations thick, at its crystal's own lattice, with 2 × (H2O taken up) on each face of the cell, doped with 1 × (a dopant's neutral group) in the cell. What changes is the dopant."], "method": "Plane-wave PAW DFT in VASP 6.6.1, with static nuclei and a 600 eV cutoff, on a neutral periodic film of Zr22La2O51H8 with 14 Å of vacuum and a dipole correction. It was cut from the crystal's r²SCAN+rVV10 structure (indexed on a cell of 3.595, 3.595 and 5.204 Å at 90.0°, 90.0° and 90.0°), with a face of 7.189 × 7.275 Å at 60.4°. Energies are on a 1×2 k-mesh that is shifted off Γ. Levels are on a 2×2 one with Γ, which can miss a band's edge, and so are HSE06's energies, as differences from r²SCAN+rVV10's. One-shot HSE06 is HSE06's energy and levels on r²SCAN+rVV10's orbitals, without self-consistency. There is no vibrational energy, substrate or electrode. The cell has 24 cation sites, 4 in each layer, so the dopants aren't dilute. At each depth the learned potential PET-MAD, with an electrostatic term of ours, searched their sites and surroundings, from the undoped film's r²SCAN+rVV10 structure. The dopants stay in the named layers of cations, or for an anion beside them, and anything that only balances their charge may lie about a layer further. The middle is only 2 layers under a face's, so it isn't the bulk. It is both central layers, which dopants may share, so the sign of the vacuum's step there can depend on which the search took. The faces' water and hydroxyls start as in the undoped film. Their protons may move, and their O may be replaced or taken, but they weren't otherwise searched again. A vacancy is the undoped film's site that ends empty, so one at an adsorbed water's or hydroxyl's place means that this has filled the vacancy in the lattice. r²SCAN+rVV10 relaxed the lowest few, with every atom free and steps from PET-MAD, and the other functionals' values are single points on the lowest that keeps the phase, or failing that the lowest. For the solution energy the undoped film takes up 2 cations of hexagonal La2O3 and gives off 2 cations of monoclinic ZrO2. By our own mark, a doped film keeps its phase if the bonds of the half of its cations that lie furthest from the dopants are, as vectors, within 0.16 Å of the undoped film's on average.", "known_errors": ["r²SCAN+rVV10's segregation energies, against 4 estimated from annealed surfaces (Y in ZrO2 and Al2O3, Ca in MgO and Mg in Al2O3): 143% off on average (our mark is 50%), and 3 are too large in size; 4 of 4 have the right sign. This missed our marks. Their trends across dopants, and the solution energies, are unchecked.", "The crystals' ionisation energies in HSE06, one-shot or self-consistent, against 9 from photoemission on oxides and GaN: 7% off on average (our mark is 10%), and 3 are too large in size; the changes between them are 71% off (mark 50%), and 24 of 27 go the right way. This missed our marks.", "A search with twice the effort, from another seed, found a lower form, by over 0.05 eV a cell, in 3 of 35 of the dopants' depths that keep their phase. The largest gain was 1.05 eV a cell, or 70% of their mean solution energy.", "With hydrogen on the faces, the levels depend on which of several nearly tied arrangements is lowest. In 33 of our first 94 watered films with several forms, those within 0.1 eV of each other differed by over 0.5 eV in the vacuum's step, and by up to 1.9 eV, or 30% of an ionisation energy.", "In PBEsol, Quantum ESPRESSO's energies for each area differ from VASP's by 1.1% on average, in 82 of our bare films.", "On average over the 319 of our bare ZrO2 films that had both, one-shot HSE06 differs from self-consistent HSE06 by 0.2% in the energy for each area, +0.05 eV (+0.6%) in the ionisation energy and +0.12 eV (+2.4%) in the gap.", "A dopant's own empty level may be further off. One-shot gaps are wider than self-consistent ones by 10% in TiO2, 32% in CeO2, and within 5% of them in our other compounds that had both.", "A doped film often has several nearly tied forms, and which is lowest can change the vacuum's step by 1 eV, or as much as its whole size."], "doubts": ["Some of these results are doubtful; see the notes after them."], "thickness_at_the_crystal's_density_nm": 1.77, "segregation_energy_eV_per_La": {"about": "The film's energy with the dopants there, over that with them in its middle.", "in the top layer": {"r²SCAN+rVV10": -0.749, "r²SCAN": -0.663, "PBEsol": -0.7, "LDA": -0.886, "one-shot HSE06": -0.683, "methods_agree_on_the_sign": "yes"}, "in the second layer": {"r²SCAN+rVV10": -0.301, "r²SCAN": -0.227, "PBEsol": -0.325, "LDA": -0.471, "one-shot HSE06": -0.222, "methods_agree_on_the_sign": "yes"}}, "about_the_edges": "Against the vacuum beside each face. The film's own edges are its last filled and first empty levels, wherever in the film they lie.", "the_undoped_film's_own_edges_eV": {"r²SCAN+rVV10": {"top": {"ionisation_energy": 6.88, "electron_affinity": 2.27}, "bottom": {"ionisation_energy": 6.88, "electron_affinity": 2.27}, "gap": 4.61}, "one-shot HSE06": {"top": {"ionisation_energy": 7.69, "electron_affinity": 1.78}, "bottom": {"ionisation_energy": 7.69, "electron_affinity": 1.78}, "gap": 5.9}}, "about_the_sites": "Coordinations are Hoppe's effective ones, with their weighted bond lengths, and charges are Bader's. A vacancy's place is the undoped film's O site that is left over when the others are paired with the doped film's anions. Those often move so that two or more sites share the vacancy, and another of them, a few Å away, could then as well have been given.", "with_the_dopants": {"in the top layer": {"search": "PET-MAD relaxed 1636 starts, of which 5 left the phase, and r²SCAN+rVV10 relaxed 5. Of PET-MAD's starts, 8 came from the forms that like dopants or hosts take. The others ended +0.03, +0.03, +0.03 and +0.04 eV from this one.", "r²SCAN+rVV10_change_in_the_bonds_far_from_them_A": 0.03, "that_change_in_each_layer_from_the_top_A": [0.84, 0.49, 0.14, 0.05, 0.02, 0.02], "solution_energy_eV_per_La": {"r²SCAN+rVV10": -0.579, "r²SCAN": -0.553, "PBEsol": -0.703, "LDA": -0.872, "one-shot HSE06": -0.702, "methods_agree_on_the_sign": "yes"}, "change_from_the_undoped_film_in_the_top's_vacuum_over_the_bottom's_eV": {"r²SCAN+rVV10": -0.59, "r²SCAN": -0.59, "PBEsol": -0.57, "LDA": -0.55}, "the_film's_own_edges_eV": {"r²SCAN+rVV10": {"top": {"ionisation_energy": 5.97, "electron_affinity": 1.65}, "bottom": {"ionisation_energy": 6.56, "electron_affinity": 2.24}, "gap": 4.32}, "one-shot HSE06": {"top": {"ionisation_energy": 6.73, "electron_affinity": 1.15}, "bottom": {"ionisation_energy": 7.32, "electron_affinity": 1.74}, "gap": 5.58}}, "r²SCAN+rVV10_sites": [{"what": "La", "depth_under_the_top_layer_A": -0.11, "coordination": 7.0, "bond_A": 2.466, "bader_charge_e": 2.17}, {"what": "La", "depth_under_the_top_layer_A": -0.46, "distances_to_those_before_A": [3.66], "coordination": 6.7, "bond_A": 2.431, "bader_charge_e": 2.18}, {"what": "O vacancy", "depth_under_the_top_layer_A": 2.15, "distances_to_those_before_A": [4.04, 2.63]}]}, "in the second layer": {"search": "PET-MAD relaxed 1323 starts, of which 91 left the phase, and r²SCAN+rVV10 relaxed 6. Of PET-MAD's starts, 10 came from the forms that like dopants or hosts take. The others ended +0.05, +0.25, +0.49, +0.49 and +0.53 eV from this one.", "r²SCAN+rVV10_change_in_the_bonds_far_from_them_A": 0.02, "that_change_in_each_layer_from_the_top_A": [0.7, 0.48, 0.09, 0.04, 0.02, 0.01], "solution_energy_eV_per_La": {"r²SCAN+rVV10": -0.131, "r²SCAN": -0.117, "PBEsol": -0.328, "LDA": -0.457, "one-shot HSE06": -0.241, "methods_agree_on_the_sign": "yes"}, "change_from_the_undoped_film_in_the_top's_vacuum_over_the_bottom's_eV": {"r²SCAN+rVV10": -0.7, "r²SCAN": -0.7, "PBEsol": -0.61, "LDA": -0.58}, "the_film's_own_edges_eV": {"r²SCAN+rVV10": {"top": {"ionisation_energy": 6.18, "electron_affinity": 2.12}, "bottom": {"ionisation_energy": 6.89, "electron_affinity": 2.82}, "gap": 4.06}, "one-shot HSE06": {"top": {"ionisation_energy": 6.99, "electron_affinity": 1.66}, "bottom": {"ionisation_energy": 7.7, "electron_affinity": 2.37}, "gap": 5.33}}, "r²SCAN+rVV10_sites": [{"what": "La", "depth_under_the_top_layer_A": 2.95, "coordination": 7.6, "bond_A": 2.44, "bader_charge_e": 2.14}, {"what": "La", "depth_under_the_top_layer_A": 3.03, "distances_to_those_before_A": [3.6], "coordination": 7.8, "bond_A": 2.438, "bader_charge_e": 2.14}, {"what": "O vacancy", "depth_under_the_top_layer_A": 1.03, "distances_to_those_before_A": [4.08, 3.98]}]}, "in the middle": {"search": "PET-MAD relaxed 809 starts, of which 336 left the phase, and r²SCAN+rVV10 relaxed 4. Of PET-MAD's starts, 13 came from the forms that like dopants or hosts take. The others ended +0.00, +0.00 and +0.00 (out of the phase) eV from this one.", "r²SCAN+rVV10_change_in_the_bonds_far_from_them_A": 0.14, "that_change_in_each_layer_from_the_top_A": [0.05, 0.09, 0.29, 0.49, 0.27, 0.25], "solution_energy_eV_per_La": {"r²SCAN+rVV10": 0.17, "r²SCAN": 0.11, "PBEsol": -0.003, "LDA": 0.014, "one-shot HSE06": -0.019, "methods_agree_on_the_sign": "too close to tell"}, "change_from_the_undoped_film_in_the_top's_vacuum_over_the_bottom's_eV": {"r²SCAN+rVV10": -0.19, "r²SCAN": -0.19, "PBEsol": -0.2, "LDA": -0.2}, "the_film's_own_edges_eV": {"r²SCAN+rVV10": {"top": {"ionisation_energy": 6.77, "electron_affinity": 2.56}, "bottom": {"ionisation_energy": 6.96, "electron_affinity": 2.75}, "gap": 4.21}, "one-shot HSE06": {"top": {"ionisation_energy": 7.52, "electron_affinity": 2.09}, "bottom": {"ionisation_energy": 7.7, "electron_affinity": 2.27}, "gap": 5.43}}, "r²SCAN+rVV10_sites": [{"what": "La", "depth_under_the_top_layer_A": 9.33, "coordination": 7.8, "bond_A": 2.442, "bader_charge_e": 2.15}, {"what": "La", "depth_under_the_top_layer_A": 6.22, "distances_to_those_before_A": [3.82], "coordination": 7.7, "bond_A": 2.44, "bader_charge_e": 2.15}, {"what": "O vacancy", "depth_under_the_top_layer_A": 9.75, "distances_to_those_before_A": [4.14, 4.02]}]}}, "r²SCAN+rVV10_structure_with_the_dopants_in_the_top_layer": {"cell_A": [[7.189, 0.0, 0.0], [3.595, 6.325, 0.0], [0.0, 0.0, 34.8]], "fractional_positions": {"H": "0.0439 0.0473 0.7988; 0.2001 0.0785 0.7714; 0.8774 0.4819 0.7641; 0.5633 0.8751 0.7580; 0.9628 0.0478 0.2191; 0.4707 0.0478 0.2191; 0.5433 0.3963 0.2013; 0.0398 0.4029 0.2012", "O": "0.0467 0.1390 0.7792; 0.7817 0.5912 0.7467; 0.4248 0.9547 0.7456; 0.0829 0.7433 0.7286; 0.5753 0.2523 0.7279; 0.1164 0.2841 0.7110; 0.7410 0.9096 0.6806; 0.7333 0.4751 0.6725; 0.3063 0.9014 0.6713; 0.2900 0.4594 0.6709; 0.9207 0.0954 0.6335; 0.9399 0.6172 0.6327; 0.4458 0.1119 0.6308; 0.0935 0.2777 0.5970; 0.5607 0.3629 0.5953; 0.5835 0.7479 0.5949; 0.1503 0.7497 0.5930; 0.7473 0.9754 0.5601; 0.2589 0.9720 0.5512; 0.2708 0.4144 0.5477; 0.7891 0.4214 0.5462; 0.4243 0.6275 0.5151; 0.9141 0.6563 0.5128; 0.9401 0.0743 0.5064; 0.4680 0.0745 0.5056; 0.0878 0.3023 0.4713; 0.5901 0.3058 0.4710; 0.6188 0.7353 0.4637; 0.1257 0.7381 0.4632; 0.7593 0.9621 0.4299; 0.2568 0.9690 0.4290; 0.2916 0.3960 0.4209; 0.7942 0.3963 0.4205; 0.9261 0.6306 0.3868; 0.4259 0.6290 0.3864; 0.9616 0.0550 0.3779; 0.4647 0.0558 0.3775; 0.0983 0.2853 0.3457; 0.5973 0.2875 0.3445; 0.6349 0.7132 0.3353; 0.1340 0.7130 0.3353; 0.2649 0.9519 0.3006; 0.7656 0.9504 0.3003; 0.8080 0.3692 0.2901; 0.3053 0.3691 0.2900; 0.4388 0.6052 0.2585; 0.9379 0.6067 0.2578; 0.9862 0.0148 0.2462; 0.4811 0.0148 0.2462; 0.6122 0.2582 0.2127; 0.1100 0.2622 0.2116", "La": "0.4473 0.6162 0.7178; 0.9298 0.0985 0.7078", "Zr": "0.9644 0.5949 0.6972; 0.4259 0.1357 0.6960; 0.7697 0.9294 0.6185; 0.7790 0.4347 0.6164; 0.2557 0.9591 0.6149; 0.2614 0.4344 0.6124; 0.5998 0.7733 0.5324; 0.1076 0.7742 0.5316; 0.6015 0.2780 0.5313; 0.1018 0.2706 0.5293; 0.4433 0.0981 0.4468; 0.9399 0.0986 0.4465; 0.9374 0.6062 0.4463; 0.4408 0.6002 0.4453; 0.2834 0.4149 0.3621; 0.7836 0.4151 0.3619; 0.2771 0.9276 0.3599; 0.7786 0.9244 0.3595; 0.1287 0.7253 0.2779; 0.6289 0.7255 0.2778; 0.6190 0.2447 0.2704; 0.1199 0.2429 0.2691"}}, "notes_on_the_results": {"doubts": ["With the host's own atoms put back, the film with the dopants in the top layer relaxes in PET-MAD to 0.80 eV over the undoped film, so its values probably include a lasting rearrangement of the host or its protons.", "With the host's own atoms put back, the film with the dopants in the second layer relaxes in PET-MAD to 0.67 eV over the undoped film, so its values probably include a lasting rearrangement of the host or its protons."]}, "run_times": ["a crystal's r²SCAN+rVV10 relaxation in VASP, with steps from PET-MAD, 2 runs (12 atoms): 274 to 305 s each on 16 vCPUs (AMD EPYC).", "a search of the faces with the learned potential PET-MAD, 4 runs (72 to 84 atoms): 197 to 737 s each on 16 vCPUs (AMD EPYC, Intel Xeon).", "a film's r²SCAN+rVV10 relaxation in VASP, with steps from PET-MAD, 33 runs (72 to 84 atoms): 1,117 to 4,039 s each on 16 vCPUs (AMD EPYC, Intel Xeon).", "a search of the dopants' sites with the learned potential PET-MAD, 16 runs (83 atoms): 440 to 1,725 s each on 32 vCPUs (AMD EPYC, Intel Xeon).", "a search of the dopants' sites with the learned potential PET-MAD, 10 runs (83 atoms): 33 to 285 s each on 8 vCPUs (AMD EPYC, Intel Xeon).", "a film's single points in VASP, in r²SCAN+rVV10, r²SCAN, PBEsol and the LDA, with Bader's charges by critic2, 4 runs (83 to 84 atoms): 2,261 to 3,832 s each on 16 vCPUs (AMD EPYC).", "a film's one-shot HSE06 single point in VASP, after one in r²SCAN+rVV10, 4 runs (83 to 84 atoms): 1,817 to 2,650 s each on 32 vCPUs (AMD EPYC, Intel Xeon).", "a crystal's single points in VASP, in r²SCAN+rVV10, r²SCAN, PBEsol and the LDA, with Bader's charges by critic2, 2 runs (5 to 12 atoms): 186 to 263 s each on 8 vCPUs (AMD EPYC).", "a crystal's one-shot HSE06 single point in VASP, after one in r²SCAN+rVV10, 3 runs (5 to 12 atoms): 155 to 312 s each on 8 vCPUs (AMD EPYC).", "a crystal's r²SCAN+rVV10 relaxation in VASP, with steps from PET-MAD (5 atoms): 461 s on 8 vCPUs (AMD EPYC).", "a crystal's single points in VASP, in r²SCAN+rVV10, r²SCAN, PBEsol and the LDA, with Bader's charges by critic2 (12 atoms): 179 s on 16 vCPUs (AMD EPYC)."]}